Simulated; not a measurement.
{"formula": "AgCrSe2", "space_group": "R3m", "property": "band gap", "method": {"name": "HSE06, without phonons or spin–orbit coupling", "program": "dft", "known_error": "In our tests on 44 magnetic insulators of 3d metals, HSE06 missed the measured gap, mostly an edge of absorption, by 0.7 eV on average, and was usually too wide."}, "notes": ["The least direct gap is taken within one spin.", "HSE06's band edges were sought on its k-mesh, at points where the ground state's bands lie at or near their edges, and where its own levels pointed to a narrower gap. So a place that symmetry doesn't fix is usually taken from those bands, and is only rough.", "HSE06 can open a false gap in a magnetic chalcogenide, pnictide or intermetallic compound of V, Cr, Fe, Co or Ni that is really a metal, or make a real gap far too wide: in one of our tests three times the measured one.", "Coordinates of k are in the reciprocal axes of the conventional cell.", "The remaining notes are on the crystal's structure and ground state.", "A crystal with this formula and space group has been made, but this one began from another, predicted structure, and needn't have the same arrangement of atoms.", "r²SCAN can choose the wrong magnetic order, or give one to a crystal that really has none."], "structure": {"cell": {"a": 3.708, "c": 20.173}, "sites": [["Ag", "3a", 0, 0, 0], ["Cr", "3a", 0, 0, 0.1649], ["Se", "3a", 0, 0, 0.5681], ["Se", "3a", 0, 0, 0.7625]], "relaxed_in": "r²SCAN", "starting_structure": "a calculated one from the Alexandria database"}, "values": {"band_gap_eV": 0.69, "gap_type": "indirect", "valence_top_at": "zone-boundary point k = (0, 0, 1.5)", "conduction_bottom_at": "near k = (0, 0.27, 1.03)", "least_direct_gap_eV": 1.46, "least_direct_gap_at": "near k = (0, 0.23, 1.17)"}, "measured": ["Measured: band gap 0.5 eV (ordered layered phase, single crystal, optical conductivity from reflectivity).", "Measured on CrAgSe2 (R3m): smallest direct gap 0.84 eV (film, 100 nm, optical absorption edge)."], "ground_state": {"method": "r²SCAN", "program": "dft", "energy_above_hull_meV_per_atom": 44, "band_gap_eV": 0.43, "magnetic_order": "ferromagnetic"}, "notes_on_the_results": {"notes": ["Both edges belong to the majority spin.", "The remaining notes are on the crystal's structure and ground state.", "The crystal lies 44 meV per atom above another structure of this formula, a measured one (COD 9012117) in space group R3m too but with its atoms arranged differently."]}, "run_times": {"this_property": ["HSE06 single point with band energies (4 atoms, 100 k-points, bands at 5 k-points, spin-polarised): 25 s on 16 vCPUs (AMD EPYC).", "PBEsol+U single point, 6 runs (4 atoms, 32 k-points, spin-polarised): 6 to 12 s each on 4 vCPUs (AMD EPYC), summing to 53 s.", "PBEsol+U search for the lowest filling of the orbitals (4 atoms, 32 k-points, spin-polarised, light settings): 12 s on 4 vCPUs (AMD EPYC).", "HSE06 single point with band energies (4 atoms, 100 k-points, bands at 5 k-points, spin-polarised): 68 s on 16 vCPUs (AMD EPYC).", "Together these used 29 vCPU-minutes."]}}